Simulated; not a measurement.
{"formula": "BaLa2TiN4", "space_group": "Cmcm", "property": "Seebeck coefficient against doping and temperature", "of": {"carriers": "holes"}, "method": {"name": "Boltzmann equation at a constant relaxation time, on r²SCAN's bands with spin–orbit coupling", "program": "The DFT code and BoltzTraP2 26.3.1", "known_error": "In our only tests with gaps over 1 eV in r²SCAN, on three oxides and TiCoSb, whose gaps reach 2.2 eV, it fell short of all 14 measured coefficients, typically by a third. Our checks add no k-points between the lines that a note describes, so a value can occasionally be off by several times what they show, above all where many bands cross near an edge, as in a supercell."}, "notes": ["Each mass is that of one parabolic band with as many holes and the same conductivity or Seebeck coefficient.", "While one sign of carrier conducts, the coefficient depends on how the relaxation time changes with energy, and not on its length. The second set of values has scattering in proportion to the density of states, which in doped crystals missed measurements by more, nearly always falling short, and sometimes had the wrong sign.", "Doping only moves the Fermi level in the static crystal's bands, which is crude at 10²¹ per cm³. Phonon drag and polarons are left out, and whether the crystal can be so doped or so heated isn't calculated.", "The remaining notes are on the crystal's structure and ground state.", "The gap in r²SCAN is typically 20 to 30% too narrow, by our tests."], "caution": "Some of these results are doubtful; see the notes after them.", "values": {"net_doping_per_cm3": [1e+18, 1e+19, 1e+20, 1e+21], "seebeck_coefficient_microvolt_per_K": {"300 K": [698, 500, 304, 122], "600 K": [767, 569, 371, 176], "900 K": [694, 606, 409, 212]}, "seebeck_coefficient_with_scattering_by_density_of_states_microvolt_per_K": {"300 K": [665, 468, 276, 125], "600 K": [756, 558, 361, 169], "900 K": [198, 579, 389, 190]}, "seebeck_coefficient_by_axis_microvolt_per_K": {"a": {"300 K": [711, 513, 316, 128], "600 K": [772, 574, 375, 177], "900 K": [758, 605, 407, 209]}, "b": {"300 K": [639, 442, 253, 124], "600 K": [797, 600, 405, 237], "900 K": [-6, 673, 492, 304]}, "c": {"300 K": [615, 416, 216, 4], "600 K": [685, 486, 289, 109], "900 K": [212, 578, 391, 229]}}, "conductivity_over_relaxation_time_1e18_per_ohm_m_s": {"300 K": [0.0078, 0.077, 0.76, 6.8], "600 K": [0.0066, 0.066, 0.66, 6.2], "900 K": [0.0064, 0.059, 0.59, 5.7]}, "conductivity_over_relaxation_time_by_axis_1e18_per_ohm_m_s": {"a": {"300 K": [0.02, 0.2, 2.0, 19], "600 K": [0.018, 0.18, 1.8, 18], "900 K": [0.017, 0.17, 1.7, 16]}, "b": {"300 K": [0.00047, 0.0046, 0.042, 0.28], "600 K": [0.00034, 0.0034, 0.034, 0.33], "900 K": [0.00075, 0.0041, 0.041, 0.43]}, "c": {"300 K": [0.0028, 0.028, 0.25, 1.0], "600 K": [0.0012, 0.012, 0.11, 0.67], "900 K": [0.0012, 0.008, 0.077, 0.63]}}, "undoped_seebeck_coefficient_microvolt_per_K": {"900 K": -647}, "undoped_seebeck_coefficient_with_scattering_by_density_of_states_microvolt_per_K": {"900 K": -744}, "undoped_seebeck_coefficient_by_axis_microvolt_per_K": {"a": {"900 K": -401}, "b": {"900 K": -839}, "c": {"900 K": -838}}, "undoped_conductivity_over_relaxation_time_1e18_per_ohm_m_s": {"900 K": 0.0047}, "undoped_conductivity_over_relaxation_time_by_axis_1e18_per_ohm_m_s": {"a": {"900 K": 0.0062}, "b": {"900 K": 0.0039}, "c": {"900 K": 0.004}}, "undoped_carriers_of_each_sign_per_cm3": {"900 K": 9.1e+16}, "fermi_level_below_the_valence_band_top_eV": {"300 K": [-0.15, -0.09, -0.03, 0.05], "600 K": [-0.35, -0.23, -0.11, 0.03], "900 K": [-0.57, -0.39, -0.21, -0.01]}, "conductivity_mass_in_electron_masses": {"300 K": [3.6, 3.6, 3.7, 4.2], "600 K": [4.2, 4.3, 4.3, 4.5], "900 K": [4.7, 4.7, 4.8, 5.0]}, "seebeck_mass_in_electron_masses": {"300 K": [4.9, 4.9, 4.9, 4.6], "600 K": [4.2, 4.2, 4.1, 3.9], "900 K": [3.7, 3.7, 3.7, 3.6]}, "highest_power_factor_over_relaxation_time_1e10_W_per_m_K2_s": {"300 K": 11, "600 K": 19, "900 K": 26}, "doping_at_that_power_factor_per_cm3": {"300 K": 6e+20, "600 K": 1e+21, "900 K": 1e+21}, "seebeck_coefficient_at_that_power_factor_microvolt_per_K": {"300 K": 165, "600 K": 176, "900 K": 212}, "gap_of_these_bands_eV": 1.31}, "structure": {"cell": {"a": 3.668, "b": 12.77, "c": 12.498}, "sites": [["Ba", "4c", 0, 0.1021, 0.25], ["La", "8f", 0, 0.3705, 0.0391], ["Ti", "4c", 0, 0.8266, 0.25], ["N", "4a", 0, 0, 0], ["N", "4c", 0, 0.3981, 0.25], ["N", "8f", 0, 0.2582, 0.6278]], "relaxed_in": "r²SCAN", "starting_structure": "a calculated one from the Alexandria database"}, "ground_state": {"method": "r²SCAN", "program": "dft", "energy_above_hull_meV_per_atom": 35, "magnetic_order": "none"}, "notes_on_the_results": {"notes": ["The undoped crystal's own electrons and holes change the coefficient by 10 μV/K or more up to 10¹⁸ per cm³ at 900 K, and the second set's often at heavier doping and lower temperature too. Those values hang on the gap, and on giving electrons and holes the same relaxation time. r²SCAN usually makes a gap too narrow. HSE06 gives these bands a gap of 1.95 eV.", "The bands have a gap of 1.31 eV, against a gap of 1.38 eV without spin–orbit coupling. r²SCAN puts empty f bands too low and filled ones too high, so these results would be unreliable if the narrow f bands of La lay near a band edge, which this calculation doesn't tell.", "The sums count the calculated bands' states within 1.2 eV of the band edges, with BoltzTraP2's limit on the Fermi function's argument (fd._FD_XMAX) set to 60. For the second set, our script finds the mean squared velocity at each energy in bins of 0.005 meV, on up to eight randomly shifted k-meshes.", "BoltzTraP2 interpolated the bands from 322 k-points that symmetry leaves distinct, and misses further points near the edges by about 1 meV. The crystal's lattice planes lie up to 12.5 Å apart, so each k-point near a band edge was put on a line of 12 across the zone, at right angles to those planes. As a check, the sums were repeated with lines of half as many, and with a Fourier series that is smoother from one line to the next, each time with other random shifts. That changes the given tables of Seebeck coefficients and conductivities by 2% or less, with a coefficient's size taken as at least 86 μV/K and at most 500.", "The undoped values hang on the gap, and the coefficient above all on the assumption that electrons and holes have the same relaxation time. At 900 K they hold only for a perfect crystal, since a real one's defects can outnumber so few carriers. At 300 and 600 K so few carriers cross the gap that they aren't given.", "The values without an axis are for grains of all orientations side by side. It can conduct under 5% as well along b and along c as it does at best, so the coefficient there is of little use, and a few carriers of the other sign can set it.", "The highest power factor is sought among the dopings of 10¹⁷ to 10²¹ per cm³ that give the coefficient the carriers' own sign, and leave the Fermi level within 0.5 eV of the gap. At 600 and 900 K it is still rising at one of those limits."]}, "run_times": {"this_property": ["r²SCAN+SOC single point with band energies, 3 runs (16 atoms, 40 k-points): from 33 s (bands at 29 k-points) to 60 s (bands at 108 k-points) on 16 vCPUs (Intel Xeon), summing to 2.2 min.", "r²SCAN+SOC single point with band energies (16 atoms, 40 k-points, bands at 187 k-points): 5.4 min on 16 vCPUs (Intel Xeon).", "BoltzTraP2, band interpolation and Boltzmann transport, 3 runs (16 atoms, 14 bands): from 19 s (322 irreducible k-points) to 24 s (217 irreducible k-points) on 4 vCPUs (AMD EPYC), summing to 65 s.", "Together these used 2.1 vCPU-hours."]}}